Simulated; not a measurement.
{"formula": "Zr5Sb3P", "space_group": "P6_3/mcm", "property": "surface energy and work function", "of": {"face": "(0 0 0 1)", "terminations": ["Zr2P, with Zr3Sb3 at 1.50 Å beneath it as cut", "Zr3Sb3, with Zr2P at 1.50 Å beneath it as cut"]}, "method": {"name": "r²SCAN on a slab", "program": "dft", "known_error": "In our r²SCAN tests, work functions were 0.2 eV too low on average and up to 0.7 (37 faces of 16 crystals), and five elements' mean surface energies within 21% of measurement; compounds' are untested."}, "notes": ["The surface stress is rough: in our test on one face of a metal, it went from 0.8 to 1.9 N/m with the mesh and the thickness.", "The cut breaks 22.3 Zr–Zr (3.01 to 3.69 Å), 19.1 Zr–Sb (3.01 to 3.26 Å) and 4.8 Zr–P (2.61 Å) bonds per nm², for the two new faces together.", "The slab's two sides differ, so its energy and stress are their means, and any pair of numbers is in the order of the terminations.", "The slab is bare and stoichiometric. A learned potential (PET-OMat) chose its cut and starting positions, from which r²SCAN relaxed it, with its middle held. A reconstruction may have been missed, and no other thickness was tried.", "The values leave out spin–orbit coupling."], "structure": {"cell": {"a": 8.521, "c": 6.012}, "sites": [["Zr", "4d", "1/3", "2/3", 0], ["Zr", "6g", 0.2505, 0, 0.25], ["Sb", "6g", 0.6004, 0, 0.25], ["P", "2b", 0, 0, 0]], "relaxed_in": "r²SCAN", "starting_structure": "a calculated one from the Materials Project", "slab": {"atoms": 36, "thickness_A": 12.0, "surface_cell": {"a": 8.52, "b": 8.52, "gamma": 120.0}}}, "values": {"mean_surface_energy_J_per_m2": 1.35, "work_function_eV": [3.09, 3.78], "mean_tensile_surface_stress_averaged_over_directions_N_per_m": 0.8, "outer_atoms_move_out_from_slab_middle_A": [{"Zr": -0.14, "P": -0.05}, {"Zr": -0.36, "Sb": 0.07}]}, "ground_state": {"method": "r²SCAN", "program": "dft", "energy_above_hull_meV_per_atom": 19, "magnetic_order": "none"}, "notes_on_the_results": {"notes": ["Another cut of this face gives 1.24 J/m².", "Another cut of this face gives 1.26 J/m², as the mean of its two sides."]}, "run_times": {"this_property": ["The learned potential PET-OMat, first guess at the structure, which DFT may not use (18 atoms): 11 s on 4 vCPUs (Intel Xeon).", "The learned potential PET-OMat, screening and relaxations of candidate slabs, 4 runs (at most 112 atoms): from 38 s (1 face) to 4.4 min (11 faces) on 16 vCPUs, summing to 6.8 min.", "r²SCAN relaxation in a fixed cell, 6 runs (cell with vacuum): from 42 s (36 atoms, 30 k-points, 4 steps) to 7.8 min (108 atoms, 12 k-points, 6 steps) on 16 vCPUs (Intel Xeon), summing to 19 min.", "r²SCAN single point, 9 runs: from 11 s (18 atoms, 539 k-points) to 5.0 min (54 atoms, 42 k-points, cell with vacuum) on 16 vCPUs, summing to 15 min.", "r²SCAN single point, 2 runs: 2.5 min (36 atoms, 308 k-points) and 2.6 min (18 atoms, 567 k-points) on 4 vCPUs.", "Together these used 11 vCPU-hours.", "These runs were for 6 cuts of its faces together."]}}